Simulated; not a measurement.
{"formula": "BaSrZnS3", "space_group": "Pnma", "property": "band gap", "method": {"name": "HSE06, without phonons or spin–orbit coupling, but for the values that name the coupling", "program": "dft", "known_error": "In our tests on 150 semiconductors to which it gave 1 to 4 eV, HSE06 missed the measured gap by 0.3 eV on average, and was up to about 1 eV too narrow in ionic ones."}, "structure": {"cell": {"a": 8.935, "b": 4.182, "c": 16.093}, "sites": [["Ba", "4c", 0.0745, 0.25, 0.2052], ["Sr", "4c", 0.2709, 0.25, 0.9554], ["Zn", "4c", 0.1354, 0.25, 0.6333], ["S", "4c", 0.1879, 0.25, 0.7758], ["S", "4c", 0.3583, 0.25, 0.5597], ["S", "4c", 0.4943, 0.25, 0.1007]], "relaxed_in": "r²SCAN+rVV10", "starting_structure": "a calculated one from the Open Quantum Materials Database"}, "values": {"band_gap_eV": 3.12, "gap_type": "direct", "valence_top_at": "Γ", "conduction_bottom_at": "Γ", "least_direct_gap_eV": 3.12, "band_gap_with_spin_orbit_eV": 3.1}, "ground_state": {"method": "r²SCAN+rVV10", "program": "dft", "energy_above_hull_meV_per_atom": 28, "band_gap_eV": 2.52, "magnetic_order": "none"}, "notes_on_the_results": {"notes": ["The gap with spin–orbit coupling is HSE06's, less the 0.02 eV that the coupling takes from the gap in r²SCAN on this structure."]}, "run_times": {"this_property": ["HSE06 single point with band energies (24 atoms, 24 k-points, bands at 2 k-points): 28 s on 32 vCPUs (AMD EPYC).", "r²SCAN single point (24 atoms, 16 k-points): 17 s on 4 vCPUs (AMD EPYC).", "r²SCAN single point (24 atoms, 72 k-points): 16 s on 16 vCPUs (AMD EPYC).", "r²SCAN single point with band energies (24 atoms, 16 k-points, bands at 42 k-points): 15 s on 16 vCPUs (AMD EPYC).", "r²SCAN single point with band energies (24 atoms, 16 k-points, bands at 4 k-points): 18 s on 4 vCPUs (AMD EPYC).", "r²SCAN+SOC single point with band energies (24 atoms, 16 k-points, with a search for the band edges over many further k-points): 25 s on 16 vCPUs (AMD EPYC).", "Together these used 32 vCPU-minutes.", "Of these, the runs added for a study of the band edges with spin–orbit coupling (methods run: r²SCAN, r²SCAN+SOC) used 17 vCPU-minutes.", "A calculation may also rest on runs that weren't added for it."]}}